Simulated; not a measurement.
{"formula": "RhSnS", "space_group": "P2_1/c", "property": "band gap", "method": {"name": "HSE06, without phonons or spin–orbit coupling, but for the values that name the coupling", "program": "dft"}, "notes": ["HSE06's band edges were sought on its k-mesh, at points where the ground state's bands lie at or near their edges, and where its own levels pointed to a narrower gap. So a place that symmetry doesn't fix is usually taken from those bands, and is only rough.", "The change that spin–orbit coupling makes to the gap is from HSE06 made self-consistent with it.", "Coordinates of k are in the reciprocal axes of the conventional cell."], "values": {"band_gap_eV": 0.55, "gap_type": "indirect", "valence_top_at": "near k = (0.35, 0, 0.23)", "conduction_bottom_at": "Γ", "least_direct_gap_eV": 0.9, "least_direct_gap_at": "zone-boundary point k = (0.5, 0, 0)", "band_gap_with_spin_orbit_eV": 0.55, "least_direct_gap_with_spin_orbit_eV": 0.89}, "structure": {"cell": {"a": 6.234, "b": 6.208, "c": 6.264, "beta": 111.93}, "sites": [["Rh", "4e", 0.2024, 0.0128, 0.1945], ["Sn", "4e", 0.3516, 0.6319, 0.1272], ["S", "4e", 0.1499, 0.1313, 0.8186]], "relaxed_in": "r²SCAN", "starting_structure": "a calculated one from the Alexandria database"}, "ground_state": {"method": "r²SCAN", "program": "dft", "energy_above_hull_meV_per_atom": 0, "band_gap_eV": 0.25, "band_gap_with_spin_orbit_eV": 0.26, "magnetic_order": "none"}, "notes_on_the_results": {"on_the_method": {"known_error": "In our tests on 13 compounds of Ru, Rh or Os without moments, to which it gave under 2.3 eV, HSE06's gap was always wider than the measured one, by 0.35 eV on average."}}, "run_times": {"this_property": ["HSE06 single point with band energies, 3 runs (12 atoms): from 22 s (20 k-points, bands at 2 k-points) to 52 s (72 k-points, bands at 5 k-points) on 16 vCPUs (AMD EPYC), summing to 2.0 min.", "HSE06 single point (12 atoms, 72 k-points): 73 s on 16 vCPUs (AMD EPYC).", "HSE06+SOC single point with band energies (12 atoms, 20 k-points, bands at 2 k-points): 2.8 min on 16 vCPUs (AMD EPYC).", "Together these used 97 vCPU-minutes."]}}